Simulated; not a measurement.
{"formula": "YNi4ZnSn2", "space_group": "R-3m", "property": "electric field gradients and quadrupole couplings", "method": {"name": "r²SCAN", "program": "our DFT code", "known_error": "In our tests on 74 crystals, 83 quadrupole couplings of various elements lay typically 10% from the measured ones, and within 25% four times in five, though small ones can be far off."}, "notes": ["The gradients are for atoms at rest. Vzz is the tensor's principal value of largest size. A coupling is the size of eQVzz/h, for the isotope's tabulated quadrupole moment Q (Stone, IAEA, INDC(NDS)-0833, 2021). A site's number counts its element's sites in the structure's order.", "Spin–orbit coupling is left out, which can move the gradients at and beside Sn. In our tests it moved some heavy elements' by next to nothing, and Bi's in Bi₂Se₃ by over half."], "caution": "Some of these results are doubtful; see the notes after them.", "values": {"sites": {"Y": {"Vzz_1e21_V_per_m2": -1.76, "asymmetry": 0.0}, "Ni1": {"Vzz_1e21_V_per_m2": 0.73, "asymmetry": 0.0, "isotope": "61Ni", "quadrupole_coupling_size_MHz": 2.87, "highest_NQR_line_MHz": 1.43}, "Ni2": {"Vzz_1e21_V_per_m2": -1.01, "asymmetry": 0.0, "isotope": "61Ni", "quadrupole_coupling_size_MHz": 3.94, "highest_NQR_line_MHz": 1.97}, "Zn": {"Vzz_1e21_V_per_m2": -0.71, "asymmetry": 0.0, "Vzz_axis": "along c (towards a neighbouring Ni)", "isotope": "67Zn", "quadrupole_coupling_size_MHz": 2.1, "highest_NQR_line_MHz": 0.631}, "Sn": {"Vzz_1e21_V_per_m2": 9.87, "asymmetry": 0.0}}}, "structure": {"cell": {"a": 4.219, "c": 24.669}, "sites": [["Y", "3a", 0, 0, 0], ["Ni", "6c", 0, 0, 0.135], ["Ni", "6c", 0, 0, 0.4036], ["Zn", "3b", 0, 0, 0.5], ["Sn", "6c", 0, 0, 0.2433]], "relaxed_in": "r²SCAN", "starting_structure": "a calculated one from the Alexandria database"}, "ground_state": {"method": "r²SCAN", "program": "our DFT code", "energy_above_hull_meV_per_atom": 91, "magnetic_order": "none"}, "notes_on_the_results": {"notes": ["The gradient at Ni1 and Ni2 is less sure than the known error says. In our repeats of gradients over 0.3 × 10²¹ V/m² that passed our other checks, our DFT code's and VASP's sizes differed by over a quarter at 17 of 48 sites of Ni and 12 of 44 of Ir, against 4% of all others.", "At Y, Ni1, Ni2 and Sn, a coarser mesh of k-points may change the gradient by up to a quarter, or by 0.04 × 10²¹ V/m² where it is small."]}, "run_times": {"this_property": ["Our DFT code, r²SCAN single point with electric field gradients, 2 runs (8 atoms): 13 s (3,200 k-points) and 15 s (1,728 k-points) on 16 vCPUs."]}}